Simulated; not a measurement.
{"what": "Decomposition of Al(CH3)2Cl in the gas", "formula": "AlC2H6Cl", "about": "The first step by which one uncharged molecule falls into two, in the gas, which competes with atomic layer deposition. Routes of several steps, chains of radicals, reactions between molecules and those on surfaces weren't searched, and any of them can be far faster. The molecule is a precursor, a co-reactant or a possible by-product of a cycle that deposits a conductor, and may never have been made. Formulas show which atoms are joined, and no multiple bonds.", "method": {"program": "The DFT code, in Gaussian basis sets, with all electrons and scalar relativity (X2C), but for the values that are marked as in plane waves.", "search": "The learned potential OrbMol-v2 searched each species' shapes, conformers and spins. It also ranked the breaking of every bond outside a ring, and the usual eliminations, in which an atom or group moves through a ring of up to six to another that then leaves. It sought the saddles of up to six with low products. DFT followed the loss of each ligand from a metal, and what the potential found likeliest of the rest. Retro-ene steps, those that break two bonds of a ring, and most within one alkyl group weren't searched.", "structures": "The lowest few forms of each low spin, and the saddles, were relaxed in PBE0-D3(BJ), which also gave the harmonic vibrations. That used x2c-TZVPPall on C and H, and the energies' basis on other atoms.", "energies": "Single points on those structures, each with a search for lower electronic states, in x2c-TZVPPall (quadruple zeta from K on) with added diffuse functions, and with no counterpoise correction. Open shells are unrestricted, and so is a singlet where that lowers it. Each species has the spin that is lowest in ωB97M-V, which is the main method, and a saddle has the molecule's. ωB97M(2) is a double hybrid, which can fail badly for a partly filled d shell.", "CCSD(T)": "On restricted Hartree–Fock orbitals, in x2c-TZVPPall, plus MP2's change on going to x2c-QZVPPall with added diffuse functions. Hf to Hg instead have cc-pwCVTZ-PP and cc-pwCVQZ-PP, with core potentials. The valence is correlated, with any shells just under it. It isn't extrapolated to a complete basis.", "plane_waves": "Four functionals that are used on metals' surfaces are shown for comparison, and enter no rate. They are PAW single points on the same structures and spins, with 10 Å or more between periodic images, and cutoffs centred on 510 or 570 eV. RPBE has no dispersion, and optB88-vdW is close kin to rev-vdW-DF2, so their agreement shows little.", "thermal_terms": "An ideal gas of rigid rotors with unscaled harmonic vibrations, in one conformer. The entropy of modes under about 100 cm⁻¹ is damped by Grimme's formula. All the methods share these terms, and the spin–orbit shift.", "charges_and_bond_orders": "Intrinsic charges come from the DFT code's own form of intrinsic atomic orbitals, and bond orders are Wiberg–Mayer indices in similar orbitals.", "rates": "A channel with a saddle has transition-state theory's rate, with no tunnelling. One without is a rough ceiling, as no path was calculated: the equilibrium constant, times the rate at which its products would rejoin at every collision of hard spheres 5 Å across. That ceiling and kT/h cap every channel. A barrier to rejoining, a change of spin or the need to line up can make the real rate lower by powers of ten. Each is then slowed to 100 Pa of N2 by Lindemann and Hinshelwood's formula, with strong collisions and harmonic states. They're forward rates alone, and an error of 10 kJ/mol changes one 8-fold at 300 °C. The shared entropies' error can be tenfold too, and isn't in the spread."}, "check_against_measurements": "On 36 measured main-group bond enthalpies (nearly all to H, halogens or alkyls, and none of them to Ga or In), ωB97M-V is off by a mean of 10 kJ/mol (3.1%), and passes the marks that were set beforehand. A check on 9 measured activation energies (of β-hydride elimination from alkyls of B, Al and Ga, and of the decay of SiH4, Si2H6 and GeH4) missed its marks, as only 5 gave a saddle in PBE0. With ωB97M-V added for such saddles, 9 of the same cases give one, and ωB97M-V is off by a mean of 10 kJ/mol (6.3%), and most on Si2H6, whose saddle lies under its products. Its changes between like molecules are 83% off, and too few are clear for a verdict. On 19 measured enthalpies of splitting dimers (halides of Li, Na, K, Al, Ga, In, Sn and Fe, and Al2Me6), ωB97M-V is off by a mean of 5 kJ/mol (3.1%), and passes the marks that were set beforehand. Its cases on iron's chlorides hadn't all given a value. Those had too few cases like this molecule's fastest channel to check it. Against 5 measured rates of silanes' and aluminium alkyls' eliminations at high pressure, the rates were off by a mean factor of 18.1 in ωB97M-V, 19.8 in PBE0-D3(BJ) and 86.0 in r²SCAN-D4. As free-energy barriers, in ωB97M-V, 8 differences between them of over 0.2 eV (0.68 on average) were 29% off, and 100% had the right sign. So ωB97M-V missed our pass mark (tenfold, with differences under 50% off and 85% right in sign). No transition metal's rate was checked, nor the slowing at low pressure.", "searched": {"starts_of_the_molecule": 20, "channels_ranked_by_the_learned_potential": 7, "saddles_sought": 3, "saddles_that_it_found": 2}, "doubts": ["Some of these results are doubtful; see the notes after them."], "channels": [{"reaction": "Al(CH3)2Cl → Al(CH3)Cl + CH3", "how": "a ligand leaves the metal", "products_less_the_molecule": {"enthalpy_at_298_K_kJ_per_mol": {"ωB97M-V": 356.0, "PBE0-D3(BJ)": 333.0, "r²SCAN-D4": 320.3, "ωB97M(2)": 351.8, "CCSD(T)": 345.3}, "agreement": "They agree on its sign, and span 36 kJ/mol, or 10% of ωB97M-V's.", "the_same_in_plane_waves": {"rev-vdW-DF2": 327.5, "r²SCAN+rVV10": 320.7, "optB88-vdW": 324.6, "RPBE": 305.9}, "PBE0-D3(BJ)_entropy_at_298_K_and_1_bar_J_per_mol_K": 144}, "ceiling_on_the_forward_rate_at_300_°C": {"log10_per_s_in_100_Pa_of_N2": {"ωB97M-V": -14.7, "PBE0-D3(BJ)": -12.6, "r²SCAN-D4": -11.5, "ωB97M(2)": -14.4, "CCSD(T)": -13.8}, "in_ωB97M-V": {"at_high_pressure": {"log10_per_s": -14.7, "Arrhenius_energy_kJ_per_mol": 356, "log10_of_the_prefactor_per_s": 17.7}, "log10_of_the_share_of_10_Pa_of_this_reactant_that_this_step_alone_would_split_at_equilibrium": -10.4}}}, {"reaction": "Al(CH3)2Cl → Al(CH2)Cl + CH4", "how": "H moves from C to C through a ring of 4 atoms, and the bond between that C and Al breaks", "products_less_the_molecule": {"enthalpy_at_298_K_kJ_per_mol": {"ωB97M-V": 296.4, "PBE0-D3(BJ)": 295.7, "r²SCAN-D4": 289.3, "ωB97M(2)": 292.8, "CCSD(T)": 280.2}, "agreement": "They agree on its sign, and span 16 kJ/mol, or 5% of ωB97M-V's.", "the_same_in_plane_waves": {"rev-vdW-DF2": 267.7, "r²SCAN+rVV10": 291.1, "optB88-vdW": 269.0, "RPBE": 254.1}, "PBE0-D3(BJ)_entropy_at_298_K_and_1_bar_J_per_mol_K": 119}, "saddle": {"notes": "It's the lowest of 16 tries with the learned potential, refined in PBE0-D3(BJ). It was followed downhill to both sides in PBE0-D3(BJ).", "over_the_molecule": {"enthalpy_at_298_K_kJ_per_mol": {"ωB97M-V": 342.5, "PBE0-D3(BJ)": 325.6, "r²SCAN-D4": 317.6, "ωB97M(2)": 344.7, "CCSD(T)": 337.3}, "agreement": "They agree on its sign, and span 27 kJ/mol, or 8% of ωB97M-V's.", "the_same_in_plane_waves": {"rev-vdW-DF2": 303.1, "r²SCAN+rVV10": 317.0, "optB88-vdW": 309.0, "RPBE": 307.6}, "PBE0-D3(BJ)_entropy_at_298_K_and_1_bar_J_per_mol_K": -15}, "in_PBE0-D3(BJ)": {"imaginary_wavenumber_cm⁻¹": 1251, "breaking": [{"bond": "C–H", "length_Å": 1.677, "PBE0_order": 0.27}, {"bond": "Al–C", "length_Å": 2.173, "PBE0_order": 0.35}], "forming": [{"bond": "C–H", "length_Å": 1.335, "PBE0_order": 0.49}], "atoms_Å": "Al 0.000 0.000 0.000; C -0.303 -1.904 1.003; H 0.514 -2.512 0.613; H -0.020 -1.464 1.964; H -1.129 -2.583 1.228; C -1.314 -0.363 -1.222; H -1.141 -1.308 0.153; H -1.956 0.331 -1.761; H -1.114 -1.260 -1.815; Cl 0.779 1.389 1.368"}}, "forward_rate_at_300_°C": {"log10_per_s_in_100_Pa_of_N2": {"ωB97M-V": -18.8, "PBE0-D3(BJ)": -17.3, "r²SCAN-D4": -16.5, "ωB97M(2)": -19.0, "CCSD(T)": -18.3}, "in_ωB97M-V": {"at_high_pressure": {"log10_per_s": -18.8, "Arrhenius_energy_kJ_per_mol": 349, "log10_of_the_prefactor_per_s": 13.0}, "log10_of_the_share_of_10_Pa_of_this_reactant_that_this_step_alone_would_split_at_equilibrium": -8.3}}}, {"reaction": "Al(CH3)2Cl → Al(CH3)2 + Cl", "how": "a ligand leaves the metal", "products_less_the_molecule": {"enthalpy_at_298_K_kJ_per_mol": {"ωB97M-V": 522.1, "PBE0-D3(BJ)": 500.5, "r²SCAN-D4": 505.4, "ωB97M(2)": 514.0, "CCSD(T)": 509.1}, "agreement": "They agree on its sign, and span 22 kJ/mol, or 4% of ωB97M-V's.", "the_same_in_plane_waves": {"rev-vdW-DF2": 495.2, "r²SCAN+rVV10": 506.0, "optB88-vdW": 493.0, "RPBE": 473.2}, "spin–orbit_shift_within_those_kJ_per_mol (only degenerate radicals' and atoms' first-order lowering)": -3.7, "PBE0-D3(BJ)_entropy_at_298_K_and_1_bar_J_per_mol_K": 120}, "ceiling_on_the_forward_rate_at_300_°C": {"log10_per_s_in_100_Pa_of_N2": {"ωB97M-V": -31.4, "PBE0-D3(BJ)": -29.4, "r²SCAN-D4": -29.8, "ωB97M(2)": -30.6, "CCSD(T)": -30.2}, "in_ωB97M-V": {"at_high_pressure": {"log10_per_s": -31.4, "Arrhenius_energy_kJ_per_mol": 521, "log10_of_the_prefactor_per_s": 16.2}, "log10_of_the_share_of_10_Pa_of_this_reactant_that_this_step_alone_would_split_at_equilibrium": -18.6}}}, {"reaction": "Al(CH3)2Cl → Al(CH3) + CH3Cl", "how": "an elimination", "products_less_the_molecule": {"enthalpy_at_298_K_kJ_per_mol": {"ωB97M-V": 345.1, "PBE0-D3(BJ)": 348.5, "r²SCAN-D4": 370.2, "ωB97M(2)": 344.7, "CCSD(T)": 344.5}, "agreement": "They agree on its sign, and span 26 kJ/mol, or 7% of ωB97M-V's.", "the_same_in_plane_waves": {"rev-vdW-DF2": 326.8, "r²SCAN+rVV10": 370.4, "optB88-vdW": 331.1, "RPBE": 317.9}, "PBE0-D3(BJ)_entropy_at_298_K_and_1_bar_J_per_mol_K": 118}, "saddle": "In 48 tries the learned potential found no saddle that joins these, which doesn't show that there is none. It has no rate."}], "oligomers": {"Al2(CH3)4Cl2 → 2 Al(CH3)2Cl": {"enthalpy_at_298_K_kJ_per_mol": {"ωB97M-V": 129.0, "PBE0-D3(BJ)": 132.6, "r²SCAN-D4": 130.7, "ωB97M(2)": 126.2, "CCSD(T)": 127.3}, "agreement": "They agree on its sign, and span 6 kJ/mol, or 5% of ωB97M-V's.", "the_same_in_plane_waves": {"rev-vdW-DF2": 118.1, "r²SCAN+rVV10": 133.4, "optB88-vdW": 122.5, "RPBE": 83.7}, "PBE0-D3(BJ)_entropy_at_298_K_and_1_bar_J_per_mol_K": 203}, "log10_of_the_share_of_formula_units_that_are_single_in_10_Pa": {"100 °C": {"ωB97M-V": -2.0, "PBE0-D3(BJ)": -2.3, "r²SCAN-D4": -2.1, "ωB97M(2)": -1.8, "CCSD(T)": -1.9}, "200 °C": {"ωB97M-V": -0.2, "PBE0-D3(BJ)": -0.4, "r²SCAN-D4": -0.3, "ωB97M(2)": -0.1, "CCSD(T)": -0.2}, "300 °C": {"ωB97M-V": 0.0, "PBE0-D3(BJ)": 0.0, "r²SCAN-D4": 0.0, "ωB97M(2)": 0.0, "CCSD(T)": 0.0}, "400 °C": {"ωB97M-V": 0.0, "PBE0-D3(BJ)": 0.0, "r²SCAN-D4": 0.0, "ωB97M(2)": 0.0, "CCSD(T)": 0.0}}}, "these_channels_together": {"conditions": "10 Pa of the vapour in 100 Pa of N2. In ωB97M-V at 300 °C the fastest is Al(CH3)2Cl → Al(CH3)Cl + CH3, which has only a ceiling. Each channel is weighted by the share of the formula units that are in its reactant.", "fastest_of_them_at_300_°C": "the same in every method", "log10_of_the_ceiling_on_the_forward_rate_per_s": {"100 °C": {"ωB97M-V": -34.2, "PBE0-D3(BJ)": -31.2, "r²SCAN-D4": -29.3, "ωB97M(2)": -33.4, "CCSD(T)": -32.6}, "200 °C": {"ωB97M-V": -21.8, "PBE0-D3(BJ)": -19.4, "r²SCAN-D4": -18.0, "ωB97M(2)": -21.3, "CCSD(T)": -20.6}, "300 °C": {"ωB97M-V": -14.7, "PBE0-D3(BJ)": -12.7, "r²SCAN-D4": -11.5, "ωB97M(2)": -14.4, "CCSD(T)": -13.8}, "400 °C": {"ωB97M-V": -9.9, "PBE0-D3(BJ)": -8.1, "r²SCAN-D4": -7.2, "ωB97M(2)": -9.6, "CCSD(T)": -9.1}}, "spread_across_methods_in_powers_of_ten": {"100 °C": 4.9, "200 °C": 3.9, "300 °C": 3.2, "400 °C": 2.8}, "°C_at_which_the_ceiling_on_the_forward_rate_reaches_0.01_per_s": {"ωB97M-V": 675, "PBE0-D3(BJ)": 615, "r²SCAN-D4": 580, "ωB97M(2)": 665, "CCSD(T)": 645}, "°C_at_which_Al(CH3)2Cl → Al(CH3)Cl + CH3_alone_would_split_1%_of_10_Pa_of_its_reactant_at_equilibrium": {"ωB97M-V": "over 800", "PBE0-D3(BJ)": "over 800", "r²SCAN-D4": 790, "ωB97M(2)": "over 800", "CCSD(T)": "over 800"}}, "species": [{"species": "Al(CH3)2Cl", "spin_in_ωB97M-V": "singlet", "in_PBE0-D3(BJ)": {"ligands": [{"ligand": "CH3", "count": 2, "distances_Å": {"Al–C": [1.941]}, "summed_bond_order": 0.83, "intrinsic_charge_e": -0.37}, {"ligand": "Cl", "count": 1, "distances_Å": {"Al–Cl": [2.114]}, "summed_bond_order": 0.94, "intrinsic_charge_e": -0.39}], "centre's_charge_e": {"intrinsic": 1.14, "Bader": 2.31}, "dipole_moment_D": 2.12, "highest_filled_level_eV": -7.92, "orbital_gap_eV": 7.22, "zero_point_energy_kJ_per_mol": 189.8, "entropy_at_298_K_J_per_mol_K": 357, "atoms_Å": "Al 0.000 0.000 0.000; C 0.107 -1.487 1.243; H -0.135 -2.445 0.778; H 1.107 -1.559 1.679; H -0.585 -1.334 2.077; C -0.674 -0.040 -1.820; H -0.820 -1.056 -2.190; H -1.636 0.478 -1.878; H 0.002 0.483 -2.501; Cl 0.664 1.874 0.720"}}, {"species": "Al2(CH3)4Cl2", "spin_in_ωB97M-V": "singlet", "in_PBE0-D3(BJ)": {"ligands": [{"ligand": "CH3", "count": 4, "distances_Å": {"Al–C": [1.942]}, "summed_bond_order": 0.83, "intrinsic_charge_e": -0.38}, {"ligand": "Cl, bridging", "count": 2, "distances_Å": {"Al–Cl": [2.313, 2.316]}, "summed_bond_order": 1.08, "intrinsic_charge_e": -0.28}], "distances_from_the_first_centre_to_the_others_Å": [3.25], "first_centre's_charge_e": {"intrinsic": 1.04, "Bader": 2.34}, "atoms_Å": "Al 0.000 0.000 0.000; C -1.213 -0.710 1.340; H -1.985 -1.336 0.884; H -0.679 -1.329 2.066; H -1.716 0.087 1.891; C 1.098 -0.983 -1.263; H 1.784 -1.661 -0.748; H 0.483 -1.591 -1.933; H 1.699 -0.313 -1.883; Cl -1.120 1.653 -1.173; Al 0.219 3.239 -0.153; C 1.438 3.943 -1.490; H 0.916 4.595 -2.197; H 2.233 4.535 -1.028; H 1.911 3.144 -2.065; C -0.880 4.228 1.106; H -1.456 3.560 1.750; H -0.269 4.865 1.752; H -1.589 4.878 0.585; Cl 1.336 1.588 1.024"}}, {"species": "Al(CH3)Cl", "spin_in_ωB97M-V": "doublet", "in_PBE0-D3(BJ)": {"ligands": [{"ligand": "CH3", "count": 1, "distances_Å": {"Al–C": [1.962]}, "summed_bond_order": 0.88, "intrinsic_charge_e": -0.34}, {"ligand": "Cl", "count": 1, "distances_Å": {"Al–Cl": [2.122]}, "summed_bond_order": 0.99, "intrinsic_charge_e": -0.39}], "centre's_charge_e": {"intrinsic": 0.73, "Bader": 1.53}, "atoms_Å": "Al 0.000 0.000 0.000; C -0.982 -0.572 1.599; H -0.398 -0.479 2.515; H -1.286 -1.615 1.474; H -1.889 0.033 1.691; Cl -1.047 -0.148 -1.840"}}, {"species": "CH3", "spin_in_ωB97M-V": "doublet", "in_PBE0-D3(BJ)": {"bond_lengths_Å": {"C–H": [1.08]}, "atoms_Å": "C 0.000 0.000 0.000; H 0.208 0.568 0.894; H -0.318 -1.029 0.076; H 0.110 0.460 -0.970"}}, {"species": "Al(CH3)2", "spin_in_ωB97M-V": "doublet", "in_PBE0-D3(BJ)": {"ligands": [{"ligand": "CH3", "count": 2, "distances_Å": {"Al–C": [1.969]}, "summed_bond_order": 0.87, "intrinsic_charge_e": -0.38}], "centre's_charge_e": {"intrinsic": 0.76, "Bader": 1.49}, "atoms_Å": "Al 0.000 0.000 0.000; C 1.022 0.867 -1.443; H 1.653 1.657 -1.020; H 1.660 0.190 -2.011; H 0.329 1.350 -2.141; C -1.183 1.140 1.086; H -1.712 0.611 1.879; H -0.596 1.945 1.544; H -1.927 1.615 0.437"}}, {"species": "Cl", "spin_in_ωB97M-V": "doublet"}, {"species": "Al(CH2)Cl", "spin_in_ωB97M-V": "singlet", "in_PBE0-D3(BJ)": {"ligands": [{"ligand": "CH2", "count": 1, "distances_Å": {"Al–C": [1.808]}, "summed_bond_order": 1.72, "intrinsic_charge_e": -0.56}, {"ligand": "Cl", "count": 1, "distances_Å": {"Al–Cl": [2.078]}, "summed_bond_order": 1.02, "intrinsic_charge_e": -0.33}], "centre's_charge_e": {"intrinsic": 0.89, "Bader": 1.94}, "atoms_Å": "Al 0.000 0.000 0.000; C 1.790 -0.229 -0.120; H 2.119 -1.059 -0.746; H 2.336 -0.180 0.822; Cl -1.819 0.964 -0.286"}}, {"species": "CH4", "spin_in_ωB97M-V": "singlet", "in_PBE0-D3(BJ)": {"bond_lengths_Å": {"C–H": [1.09]}, "atoms_Å": "C 0.000 0.000 0.000; H 0.445 -0.873 -0.475; H -1.022 0.125 -0.354; H -0.004 -0.137 1.080; H 0.582 0.885 -0.251"}}, {"species": "Al(CH3)", "spin_in_ωB97M-V": "singlet", "in_PBE0-D3(BJ)": {"ligands": [{"ligand": "CH3", "count": 1, "distances_Å": {"Al–C": [1.987]}, "summed_bond_order": 0.87, "intrinsic_charge_e": -0.43}], "centre's_charge_e": {"intrinsic": 0.43, "Bader": 0.8}, "atoms_Å": "Al 0.000 0.000 0.000; C 0.230 0.130 -1.970; H 0.408 -0.853 -2.424; H -0.657 0.555 -2.455; H 1.081 0.768 -2.239"}}, {"species": "CH3Cl", "spin_in_ωB97M-V": "singlet", "in_PBE0-D3(BJ)": {"bond_lengths_Å": {"C–H": [1.09], "C–Cl": [1.77]}, "atoms_Å": "C 0.000 0.000 0.000; H 0.423 0.991 0.134; H -1.004 0.070 -0.408; H 0.633 -0.596 -0.652; Cl -0.089 -0.795 1.583"}}], "relaxed_again_in_plane_waves": {"method": "From the same search, relaxed in rev-vdW-DF2 with the spin held, and with vibrations by finite differences. Its entropy is harmonic, at 1 bar, with softer modes raised to 50 cm⁻¹.", "species": [{"species": "Al(CH3)2Cl", "in_rev-vdW-DF2": {"spin": "singlet", "entropy_at_298_K_J_per_mol_K": 358, "wavenumbers_cm⁻¹_(imaginary_as_negative)": "-26 13 157 157 174 436 556 585 628 680 704 733 1190 1190 1398 1399 1404 1407 2937 2938 3004 3005 3024 3025"}}, {"species": "Al2(CH3)4Cl2", "in_rev-vdW-DF2": {"spin": "singlet", "entropy_at_298_K_J_per_mol_K": 522, "wavenumbers_cm⁻¹_(imaginary_as_negative)": "8 82 90 96 98 99 111 125 138 139 146 153 175 202 242 305 319 342 563 573 599 602 613 615 667 706 707 708 713 724 1192 1193 1194 1195 1398 1400 1400 1402 1404 1406 1408 1410 2932 2932 2933 2934 3002 3003 3003 3004 3013 3013 3013 3013"}}]}, "notes_on_the_results": {"doubts": ["The splitting of Al2(CH3)4Cl2 isn't counted as decomposition. In ωB97M-V, 0.942% of the formula units in 10 Pa are single Al(CH3)2Cl at 100 °C, and 100% at 400 °C. The total lacks their reactions with each other, and the oligomers' own channels."]}, "run_times": ["search over shapes, conformers and spins, with the learned potential OrbMol-v2, 9 runs (4 to 20 atoms): 14 to 165 s each on 4 vCPUs (AMD EPYC, Intel Xeon).", "rev-vdW-DF2 relaxations and vibrations in plane waves, in the DFT code, 2 runs (10 to 20 atoms): 505 to 2,172 s each on 8 vCPUs (AMD EPYC).", "single points in four functionals in plane waves, in the DFT code, 11 runs (1 to 10 atoms): 61 to 276 s each on 8 vCPUs (AMD EPYC, Intel Xeon).", "single points in four functionals in plane waves, in the DFT code, in which at least one calculation stopped for want of memory, 2 runs (20 atoms): 52 to 80 s each on 8 vCPUs (AMD EPYC).", "single points in four functionals in plane waves, in the DFT code, 2 runs (20 atoms): 82 to 110 s each on 16 vCPUs (AMD EPYC).", "PBE0-D3(BJ) relaxations and vibrations, in the DFT code, 9 runs (1 to 10 atoms): 5 to 74 s each on 4 vCPUs (AMD EPYC).", "single points in four functionals, with PBE0's charges and bond orders, in the DFT code, 10 runs (1 to 10 atoms): 4 to 47 s each on 4 vCPUs (AMD EPYC).", "survey of the ways to fall apart, with the learned potential OrbMol-v2 (10 atoms): 38 s on 4 vCPUs (AMD EPYC).", "CCSD(T) in a triple-zeta basis, and MP2 in a quadruple-zeta one, in the DFT code, 4 runs (6 to 10 atoms): 12 to 25 s each on 8 vCPUs (AMD EPYC).", "PBE0-D3(BJ) relaxations and vibrations, in the DFT code (20 atoms): 143 s on 8 vCPUs (AMD EPYC).", "single points in four functionals, with PBE0's charges and bond orders, in the DFT code (20 atoms): 64 s on 8 vCPUs (AMD EPYC).", "CCSD(T) in a triple-zeta basis, and MP2 in a quadruple-zeta one, in the DFT code (20 atoms): 149 s on 32 vCPUs (AMD EPYC).", "CCSD(T) in a triple-zeta basis, and MP2 in a quadruple-zeta one, in the DFT code, 6 runs (1 to 5 atoms): 3 to 10 s each on 4 vCPUs (AMD EPYC).", "search for a saddle point, with the learned potential OrbMol-v2, 3 runs (10 atoms): 85 to 243 s each on 4 vCPUs (AMD EPYC).", "PBE0-D3(BJ) saddle search and vibrations, in the DFT code (10 atoms): 81 s on 4 vCPUs (AMD EPYC)."]}